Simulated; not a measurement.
{"formula": "RuHCl5", "space_group": "C2/c", "property": "electric field gradients and quadrupole couplings", "method": {"name": "r²SCAN+rVV10", "program": "dft", "known_error": "In our tests on 74 crystals, none a known magnet or with a U, 83 quadrupole couplings lay typically 10% from the measured ones, but small ones can be far off, and in four salts with nearly degenerate d orbitals Fe's Mössbauer splittings were mostly 1.6 to 3 times too large."}, "notes": ["The gradients are for atoms at rest. Vzz is the tensor's principal value of largest size. A coupling is the size of eQVzz/h, for the isotope's tabulated quadrupole moment Q (Stone, IAEA, INDC(NDS)-0833, 2021). A site's number counts its element's sites in the structure's order.", "The gradients are those of the magnetic state, whose order, uneven filling of the orbitals or slight distortion can give a site a gradient or an asymmetry that the structure's symmetry forbids. Where it makes a site's atoms differ, the largest is given. An NQR line leaves out the hyperfine field of that order, which would split it.", "Our tests had no ²H.", "The remaining notes are on the crystal's structure and ground state.", "Without a U, the gap in r²SCAN+rVV10 of a compound with moments on an open d shell can be several times too narrow.", "r²SCAN+rVV10 can choose the wrong magnetic order, or give one to a crystal that really has none."], "caution": "Some of these results are doubtful; see the notes after them.", "values": {"sites": {"Ru": {"Vzz_1e21_V_per_m2": 4.99, "asymmetry": 0.52, "isotope": "101Ru", "quadrupole_coupling_size_MHz": 55.5, "highest_NQR_line_MHz": 15.9}, "H": {"Vzz_1e21_V_per_m2": 0.58, "asymmetry": 0.19, "isotope": "2H", "quadrupole_coupling_size_MHz": 0.04, "highest_NQR_line_MHz": 0.032}, "Cl1": {"Vzz_1e21_V_per_m2": 19.2, "asymmetry": 0.95, "Vzz_axis": "along c", "isotope": "35Cl", "quadrupole_coupling_size_MHz": 38.0, "highest_NQR_line_MHz": 21.7}, "Cl2": {"Vzz_1e21_V_per_m2": -18.5, "asymmetry": 0.54, "Vzz_axis": "at 89° to the line to its nearest atom, an H", "isotope": "35Cl", "quadrupole_coupling_size_MHz": 36.6, "highest_NQR_line_MHz": 19.1}, "Cl3": {"Vzz_1e21_V_per_m2": 13.5, "asymmetry": 0.04, "Vzz_axis": "towards a neighbouring Ru", "isotope": "35Cl", "quadrupole_coupling_size_MHz": 26.6, "highest_NQR_line_MHz": 13.3}}}, "structure": {"cell": {"a": 11.66, "b": 6.439, "c": 8.46, "beta": 112.28}, "sites": [["Ru", "4a", 0, 0, 0], ["H", "4e", 0, 0.3237, 0.25], ["Cl", "4e", 0, 0.8284, 0.25], ["Cl", "8f", 0.0849, 0.3127, 0.4419], ["Cl", "8f", 0.1934, 0.1184, 0.1413]], "relaxed_in": "r²SCAN+rVV10", "starting_structure": "a calculated one from the Alexandria database"}, "ground_state": {"method": "r²SCAN+rVV10", "program": "dft", "energy_above_hull_meV_per_atom": 30, "magnetic_order": "antiferromagnetic"}, "notes_on_the_results": {"notes": ["By Löwdin's projections, Cl1's p orbital along the axis of Vzz holds 1.56 electrons, and the two across it 1.86 each on average; Cl2's p orbital along the axis of Vzz holds 1.96 electrons, and the two across it 1.64 each on average; Cl3's p orbital along the axis of Vzz holds 1.61 electrons, and the two across it 1.83 each on average. These counts move charge from anions to cations, so they compare only between sites with like neighbours, and to about 0.03 electron. In our tests such counts followed large changes of a gradient, but not always those of about 10%.", "Where the asymmetry is near 1, Vzz's sign and axis say little.", "The remaining notes are on the crystal's structure and ground state.", "The ground state leaves out spin–orbit coupling, which is strong on Ru, and can change or remove the moments, and with them the order and any gap."]}, "run_times": {"this_property": ["r²SCAN+rVV10 single point with electric field gradients (28 atoms, 72 k-points, spin-polarised): 39 s on 16 vCPUs (Intel Xeon).", "r²SCAN+rVV10 single point (28 atoms, 72 k-points, spin-polarised): 59 s on 16 vCPUs (Intel Xeon).", "Together these used 26 vCPU-minutes."]}}